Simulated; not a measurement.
{"formula": "GaTe", "space_group": "Fm-3m", "property": "surface energy and work function", "of": {"face": "(1 1 0)", "termination": "half a plane of GaTe, with GaTe at 2.07 Å beneath it as cut"}, "method": {"name": "r²SCAN on a slab", "program": "dft", "known_error": "In our r²SCAN tests, work functions were 0.2 eV too low on average and up to 0.7 (37 faces of 16 crystals), and five elements' mean surface energies within 21% of measurement; compounds' are untested."}, "notes": ["The surface stress is rough: in our test on one face of a metal, it went from 0.8 to 1.9 N/m with the mesh and the thickness.", "The cut leaves half of one plane on each side, and a face that ends in a whole plane can have very different values.", "The cut breaks 16.5 Ga–Te (2.93 Å) bonds per nm², for the two new faces together.", "The slab is bare and stoichiometric. A learned potential (PET-OMat) chose its cut and starting positions, from which r²SCAN relaxed it. A reconstruction may have been missed, and no other thickness was tried.", "The values leave out spin–orbit coupling."], "caution": "Some of these results are doubtful; see the notes after them.", "structure": {"cell": {"a": 5.859}, "sites": [["Ga", "4a", 0, 0, 0], ["Te", "4b", 0.5, 0.5, 0.5]], "relaxed_in": "r²SCAN", "starting_structure": "a calculated one from the Materials Cloud three-dimensional crystals database, as copied in the data set Massive Atomic Diversity", "slab": {"atoms": 32, "thickness_A": 16.6, "surface_cell": {"a": 5.86, "b": 8.29, "gamma": 90.0}}}, "values": {"surface_energy_J_per_m2": 0.35, "work_function_eV": 4.53, "tensile_surface_stress_averaged_over_directions_N_per_m": 1.0, "outer_atoms_move_out_from_slab_middle_A": {"Ga": -0.26, "Te": 0.17}}, "ground_state": {"method": "r²SCAN", "program": "dft", "energy_above_hull_meV_per_atom": 229, "magnetic_order": "none"}, "notes_on_the_results": {"notes": ["The atoms of so soft a crystal can stay where the learned potential left them, with forces under the limit, so the outer atoms' moves are unsure.", "Another cut of this face gives 0.28 J/m².", "The remaining notes are on the crystal's structure and ground state.", "The crystal lies 229 meV per atom above another structure of this formula, a measured one (COD 2107252) in space group C2/m."]}, "run_times": {"this_property": ["The learned potential PET-OMat, first guess at the structure, which DFT may not use (2 atoms): 9 s on 4 vCPUs (AMD EPYC).", "The learned potential PET-OMat, screening and relaxations of candidate slabs, 3 runs (at most 112 atoms): from 16 s (1 face) to 2.6 min (7 faces) on 16 vCPUs, summing to 3.5 min.", "r²SCAN relaxation in a fixed cell, 4 runs (cell with vacuum, 5 steps): from 9 s (10 atoms, 81 k-points) to 46 s (32 atoms, 36 k-points) on 16 vCPUs (AMD EPYC), summing to 1.9 min.", "r²SCAN single point, 3 runs (cell with vacuum): from 19 s (10 atoms, 196 k-points) to 48 s (32 atoms, 70 k-points) on 16 vCPUs (AMD EPYC), summing to 1.8 min.", "r²SCAN single point, 5 runs: from 19 s (2 atoms, 3,920 k-points) to 62 s (4 atoms, 2,240 k-points) on 4 vCPUs (AMD EPYC), summing to 2.6 min.", "Together these used 2.1 vCPU-hours.", "These runs were for 4 cuts of its faces together."]}}